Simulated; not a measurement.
{"formula": "LiBaAs", "space_group": "P-6m2", "property": "point defect", "of": {"defect": "Li on Ba's site"}, "method": {"name": "r²SCAN+rVV10 supercell at one k-point, searched from several starting structures in PBEsol, corrected for its size, and set against HSE06's band edges", "program": "VASP 6.6.1, with our DFT code for the band edges and the permittivity, and pydefect 0.10.1 for the correction"}, "notes": ["Charges from +3 to −1 were calculated, in a supercell of 48 atoms whose images lie 11.9 Å apart. There, at one mean-value k-point, away from Γ, VASP relaxed 20 defect structures with PBEsol, and then, with r²SCAN+rVV10, the best at each charge that the defect held. A relaxation stops, often at its first step in the second functional, once it is predicted to gain under 4 meV more in the first or 8 meV in the second, and that gain is counted. One that runs out of steps may have up to 50 meV left. The size correction (after Kumagai and Oba) uses a static permittivity of 14 to 31 by axis.", "Only the nearest neighbours are listed, so longer bonds may be left out.", "The remaining notes are on the crystal's structure and ground state.", "A real form can lie above another if it is made at high pressure or temperature. DFT can also misrank two forms, as r²SCAN puts rutile above anatase, and hcp Co above bcc."], "caution": "Some of these results are doubtful; see the notes after them.", "structure": {"cell": {"a": 4.506, "c": 4.571}, "sites": [["Li", "1a", 0, 0, 0], ["Ba", "1d", "1/3", "2/3", 0.5], ["As", "1e", "2/3", "1/3", 0]], "relaxed_in": "r²SCAN+rVV10", "starting_structure": "a calculated one from the Materials Project"}, "values": {"host_band_gap_eV": 1.22, "stable_charges": [0, -1], "transition_levels": [{"charges": "0/-1", "above_valence_band_eV": 0.01, "below_conduction_band_eV": 1.21, "kind": "shallow acceptor"}], "formation_energy_with_fermi_level_at_valence_band_top_eV": {"+3": 2.35, "0": 2.2, "-1": 2.21}, "formation_energy_with_fermi_level_in_mid_gap_eV": 1.6, "growth_for_these_energies": {"favours_the_defect": "most", "chemical_potentials_from_elements_at_0_K_eV": {"Li": -0.67, "Ba": -1.29}, "in_equilibrium_with": ["solid Li₄BaAs₂ from OQMD", "solid Ba₅As₄ (structure by analogy)"]}, "opposite_growth": {"chemical_potentials_from_elements_at_0_K_eV": {"Li": -0.08, "Ba": -0.12}, "in_equilibrium_with": ["solid Li₄BaAs₂ from OQMD", "solid Ba₅As₃ from the Materials Project"], "adds_to_formation_energy_eV": 0.59}}, "ground_state": {"method": "r²SCAN+rVV10", "program": "our DFT code", "energy_above_hull_meV_per_atom": 44, "magnetic_order": "none"}, "notes_on_the_results": {"notes": ["Aligned by the mean electrostatic potential, HSE06's valence-band top lies 0.24 eV below r²SCAN+rVV10's, and its conduction-band bottom 0.09 eV above r²SCAN+rVV10's, whose gap is 0.89 eV with the supercell's settings. Unless it is said below, a deep level stays put while those edges move, so its depth changes by that edge's shift.", "The level (0/−1) is shallow: no deeper state of its hole was found by a search that began in PBEsol, and a hydrogen-like model with a calculated band mass of 0.25 free-electron masses binds it by roughly 0.01 eV. No positive state was found to be stable in the gap (though the crossing (+3/−1) lies only 0.04 eV inside the valence band).", "At a charge of −1, it has 4 As at 3.08 to 3.73 Å, 6 Li at 3.18 to 3.65 Å and 6 Ba at 4.06 to 4.55 Å, where Ba had 6 Li at 3.46 Å, 6 As at 3.46 Å and 8 Ba at 4.51 to 4.57 Å (of which 2 Ba are now 4.87 to 4.90 Å away and 2 As are now 3.79 Å away), and lies 0.5 Å off the site.", "At a charge of +3 it or the atoms near it can rearrange, but the best such structure that was found misses being stable by 0.15 eV where it comes nearest: it has 4 As at 2.49 to 2.78 Å, 4 Li at 2.51 to 2.77 Å and 3 Ba at 3.08 to 4.68 Å, where Ba had 6 Li at 3.46 Å, 6 As at 3.46 Å and 8 Ba at 4.51 to 4.57 Å (of which 2 Li are now 4.55 to 4.78 Å away, 5 Ba are now 4.74 to 6.18 Å away and 2 As are now 4.94 Å away), and lies 1.7 Å off the site, and one As atom has moved 4.0 Å off its site, and two As have formed a bond of 2.48 Å.", "With the Fermi level at the valence-band top, the formation energy is 2.59 eV at a charge of +2 and 2.53 eV at +1. By these runs those charges are never stable, and in a larger cell the defect may not keep them.", "The remaining notes are on the crystal's structure and ground state.", "The crystal lies 44 meV per atom above another structure of this formula, one built by analogy with a form of LiBaP, in space group P6_3/mmc.", "At its size, the gap in r²SCAN+rVV10 is typically 20 to 40% too narrow, by our tests, and can be under half the real one."], "on_the_method": {"known_error": "This sort of defect wasn't checked systematically, but donors' levels deeper than 0.1 eV were 0.4 eV from measured ones on average, and anion vacancies' 0.6 eV; formation energies were 0.5 eV off for Schottky and Frenkel pairs, nearly all in halides, and a like calculation of neutral oxygen vacancies was 0.8 eV off."}}, "run_times": {"this_property": ["Our DFT code, r²SCAN single point, 2 runs (3 atoms): 7 s (5×5×5 k-mesh) and 7 s (8×8×8 k-mesh) on 4 vCPUs (AMD EPYC).", "Our DFT code, r²SCAN single point with band energies, 2 runs (3 atoms, 7×7×7 k-mesh): 7 s (bands at 3 k-points) and 11 s (bands at 133 k-points) on 4 vCPUs (AMD EPYC).", "Our DFT code, HSE06 single point with band energies (3 atoms, 6×6×6 k-mesh, bands at 1 k-point): 21 s on 16 vCPUs (AMD EPYC).", "Our DFT code, r²SCAN single point with band energies (3 atoms, 7×7×7 k-mesh, bands at 4 k-points): 8 s on 4 vCPUs (Intel Xeon).", "Our DFT code, r²SCAN DFPT Γ-point phonons, permittivity and Born charges with their ground state (3 atoms, 7×7×7 k-mesh, further k-points of its own for the field's response): 59 s on 4 vCPUs (Intel Xeon).", "pydefect, finite-size charge corrections, 24 runs: 2 to 3 s each on 4 vCPUs (AMD EPYC), summing to 54 s.", "Its runs, timed or not, include those on the perfect crystal, and any on an element, but not those behind its hull of competing phases."]}}